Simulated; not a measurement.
{"formula": "Rb3Sc2TiTe6", "space_group": "C2/m", "property": "magnetic ordering temperature, exchange couplings and magnons", "method": {"name": "r²SCAN+rVV10 fit to collinear orders' energies, with a classical Monte Carlo", "program": "The DFT code and UppASD 6.0.2", "known_error": "On insulators in our tests, it came within a quarter of the measured ordering temperature for 8 of 17, and was mostly too high."}, "notes": ["These values belong to the calculated collinear order, which may well not be the real one, and another order would have others.", "The couplings are from the energies of collinear orders, with the relaxed crystal held. 10 runs were made, in cells of up to 24 atoms. The k-meshes have 24 to 30 points. The order's distortion, which is averaged out of the structure, is left out of these runs too. It lowers the calculated order, so the model can understate that order's stability and its ordering temperature.", "The model leaves out anisotropy, which can hold a collinear order against a small gain.", "The Curie–Weiss temperature is much rougher than an ordering temperature, and can have the wrong sign where couplings compete.", "A coupling's neighbours are the number of such pairs that an atom of its first site has, on average.", "With the same couplings, quantum spins S would have mean-field and Curie–Weiss temperatures (S + 1)/S times as large as these classical ones.", "The values leave out spin–orbit coupling.", "The remaining notes are on the crystal's structure and ground state.", "The ground state leaves out spin–orbit coupling, which may narrow its gap.", "Without a U, the gap in r²SCAN+rVV10 of a compound with moments on an open d shell can be several times too narrow.", "r²SCAN+rVV10 can choose the wrong magnetic order, or give one to a crystal that really has none."], "caution": "Some of these results are doubtful; see the notes after them.", "values": {"neel_temperature_K": null, "mean_field_temperature_K": null, "curie_weiss_temperature_K": 18, "model_keeps_the_order": false, "magnon_bandwidth_meV": null, "mean_spins_with_what_they_induce_μB": {"Ti": 1.0}, "chief_couplings": [{"pair": "Ti–Ti", "distance_Å": 7.39, "neighbours": 2, "spins": "opposed", "J_meV": 1.62}, {"pair": "Ti–Ti", "distance_Å": 7.39, "neighbours": 4, "spins": "half opposed", "J_meV": 0.36}]}, "structure": {"cell": {"a": 7.386, "b": 12.796, "c": 8.734, "beta": 106.36}, "sites": [["Rb", "2a", 0, 0, 0], ["Rb", "4g", 0, 0.3311, 0], ["Sc", "4h", 0, 0.1667, 0.5], ["Ti", "2d", 0, 0.5, 0.5], ["Te", "4i", 0.2365, 0, 0.6898], ["Te", "8j", 0.2267, 0.3367, 0.6893]], "relaxed_in": "r²SCAN+rVV10", "starting_structure": "a calculated one from the Alexandria database"}, "ground_state": {"method": "r²SCAN+rVV10", "program": "dft", "energy_above_hull_meV_per_atom": 18, "magnetic_order": "antiferromagnetic"}, "notes_on_the_results": {"notes": ["They are fitted to E = −Σ J e·e over pairs of unit vectors, so a positive J favours parallel spins. There are 3 couplings, out to 8.7 Å, which take in those of longer bonds. Of the couplings, 1 is too small to tell from none, and taken as none. The fit misses the energies by 0.06 meV per spin, where those energies span 4.0 meV per spin. So large a misfit could hide weak couplings that matter, so the results are rough. One of the orders lies 4.0 meV per spin below the calculated order.", "All of one atom's couplings add up to: Ti −3.23 meV. In such a sum each counts as positive where it favours this order. In the model, parallel spins lie 4.0 meV per spin below this order, with the structure held.", "Cooled in UppASD, the model ends in a spiral or canted state, 4.0 meV per spin below this order. In that state the Ti–Ti pairs at 7.39 Å that are opposed in this order have a mean cosine of +1.00.", "In a classical Monte Carlo (UppASD) the cooled state orders at 7.4 K, against 18 K in mean field. Since that state isn't the collinear order that was calculated, neither of its temperatures is given as a value. In one direction its order has next to no stiffness, since its layers or chains are hardly coupled or since couplings cancel, and a lone layer or chain of such spins never quite orders. So the Monte Carlo's figure is only an estimate: the temperature at which the order spreads across the finite sample that was simulated, or across one of its layers. Whether and where the real crystal orders would depend on its anisotropy and on quantum fluctuations, which are left out.", "The remaining notes are on the crystal's structure and ground state.", "In its magnetic order, a distortion strains the crystal by up to 0.2% and shifts atoms by up to 0.02 Å, which is averaged out in the structure that is given."]}, "run_times": {"this_property": ["r²SCAN+rVV10 single point, 10 runs (24 atoms, spin-polarised): from 14 s to 1.9 min (both of those: 24 k-points) on 16 vCPUs, summing to 9.2 min.", "UppASD, classical Heisenberg Monte Carlo temperature scan with the model's ground state (2 spins and 6 couplings per cell, supercells of some thousands of spins): 32 s on 16 vCPUs (AMD EPYC).", "Together these used 2.6 vCPU-hours."]}}